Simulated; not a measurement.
{"formula": "Mg5Te4Se", "space_group": "P3m1", "property": "lattice thermal conductivity", "of": {"temperature_K": 600}, "method": {"name": "the phonons' Boltzmann equation with three-phonon, four-phonon and isotope scattering, and wave-like tunnelling between branches, on forces from r²SCAN+rVV10", "program": "The DFT code, phono3py 4.13 and FourPhonon 1.3, with our own scripts for the force constants", "known_error": "In our tests near 300 K, some in PBEsol, crystals that were too anharmonic for this method or had imaginary modes came out at 0.3 to 4 times the measured value."}, "notes": ["Te and Se are ordered here on sites with like surroundings, over which a real sample may mix them at random. The conductivity is the ordered model's. Scattering by disorder is left out, so the disordered alloy's may be several times lower, above all where it mixes unlike masses.", "An element's sites are numbered in the order in which the structure lists them.", "Wavevectors q are in the reciprocal axes of the conventional cell.", "The values leave out spin–orbit coupling.", "The remaining notes are on the crystal's structure and ground state.", "The gap in r²SCAN+rVV10 is typically 20 to 30% too narrow, by our tests.", "With spin–orbit coupling a gap in r²SCAN+rVV10 is usually too narrow, so it needn't be nearer the real one than the gap without."], "caution": "Some of these results are doubtful; see the notes after them.", "values": {"conductivity_W_per_m_K": null}, "structure": {"cell": {"a": 4.49, "c": 36.491}, "sites": [["Mg", "1a", 0, 0, 0], ["Mg", "1a", 0, 0, 0.1911], ["Mg", "1a", 0, 0, 0.3821], ["Mg", "1a", 0, 0, 0.5881], ["Mg", "1a", 0, 0, 0.794], ["Mg", "1b", "1/3", "2/3", 0.0878], ["Mg", "1b", "1/3", "2/3", 0.2788], ["Mg", "1b", "1/3", "2/3", 0.4851], ["Mg", "1b", "1/3", "2/3", 0.691], ["Mg", "1b", "1/3", "2/3", 0.897], ["Te", "1a", 0, 0, 0.1145], ["Te", "1a", 0, 0, 0.3056], ["Te", "1a", 0, 0, 0.5115], ["Te", "1a", 0, 0, 0.7175], ["Te", "1a", 0, 0, 0.9234], ["Te", "1b", "1/3", "2/3", 0.4085], ["Te", "1b", "1/3", "2/3", 0.6145], ["Te", "1b", "1/3", "2/3", 0.8205], ["Se", "1b", "1/3", "2/3", 0.0175], ["Se", "1b", "1/3", "2/3", 0.2086]], "relaxed_in": "r²SCAN+rVV10", "starting_structure": "a calculated one from the Alexandria database"}, "ground_state": {"method": "r²SCAN+rVV10", "program": "dft", "energy_above_hull_meV_per_atom": 19, "magnetic_order": "none"}, "notes_on_the_results": {"notes": ["The conductivity isn't settled, since in displacements as large as thermal motion's at 600 K the cubic forces are 33.1% of the harmonic ones, and we trust force constants of the lattice at rest only up to 30%. Its phonons' widths are on average 3.0% of their frequencies. The fitted force constants give no imaginary phonon.", "The solution itself came to 3.28 W/(m K), as a mean over directions. That and the figures below may be far off, and count as no values. In our tests, crystals that were too anharmonic mostly came out at 0.4 to 0.9 times their measured conductivities, but CuI at 4 times. The force constants were fitted to the forces in 70 randomly displaced supercells, with Born charges found by perturbation theory with r²SCAN.", "By direction, the solution came to 3.76 W/(m K) in the plane of a and b, and 2.33 along c.", "The heat capacity is 1.28 MJ/(m³ K). In displacements as large as classical thermal motion's, the cubic forces are 33% of the harmonic ones. The strongest bonds set that figure, which says little of a loosely held atom. Over all the modes, most of which carry little heat, the phonons' widths are on average 3.0% of their frequencies, and would be 1.3% without four-phonon scattering. Four-phonon collisions make 27% of the scattering of those that carry the heat.", "Half of the heat is carried by phonons below 37 cm⁻¹, and nine tenths below 82, in a spectrum that reaches 318 and whose widest gap runs from 144 to 211. Half is carried by free paths of over 33 nm, in modes that hold 1.8% of the heat capacity. Half is carried by phonons that are faster than 1.7 km/s, and half by those that live longer than 18 ps. These medians follow whichever modes still carry the heat, so more scattering can raise them.", "By frequency, 20% of the heat is carried below 20 cm⁻¹, and from there, in steps of 10 cm⁻¹, the shares are 11, 23, 9, 12, 9, 5, 3 and 4%, with 4% above 100. By branch, counted from the lowest at each wavevector, the first 6 carry 7, 10, 5, 7, 8 and 4%, and the other 54 together 59%.", "These are the 8 modes with the largest shares of the heat on this mesh of 363 wavevectors, each with its number of equivalent wavevectors, its frequency, speed and lifetime, and their joint share: branch 7 at q = (1/11, 0, 0), ×6, 31 cm⁻¹, 3.8 km/s, 41 ps, 4.8%; branch 5 at q = (0, 0, 1/3), ×2, 13 cm⁻¹, 4.2 km/s, 310 ps, 4.2%; branch 8 at q = (1/11, 0, 1/3), ×6, 33 cm⁻¹, 3.7 km/s, 31 ps, 2.9%; branch 2 at q = (1/11, 0, 0), ×6, 14 cm⁻¹, 1.8 km/s, 110 ps, 2.9%; branch 8 at q = (0, 1/11, 1/3), ×6, 33 cm⁻¹, 3.6 km/s, 28 ps, 2.5%; branch 2 at q = (1/11, 0, 1/3), ×6, 15 cm⁻¹, 1.7 km/s, 92 ps, 1.8%; branch 1 at q = (1/11, 0, 0), ×6, 14 cm⁻¹, 1.7 km/s, 67 ps, 1.6%; branch 10 at q = (0, 0, 1/3), ×2, 26 cm⁻¹, 4.1 km/s, 69 ps, 1.5%. The modes nearest Γ also stand for the longer waves that the mesh misses, so their shares, and those of the lowest frequencies, depend on the mesh. The four-phonon rates are sampled at random, so the lifetime and share of a mode that is scattered mostly that way can be far off.", "It would be 43% higher without four-phonon scattering, 2% higher with one isotope of each element, and 1% lower by relaxation times, which treat every collision as resisting the flow. Tunnelling between modes gives 5% of it, or 0.17 W/(m K), which is left out of the shares of the heat above. Our own correction for the longest sound waves, which phono3py's mesh samples poorly, gives 6% of the conductivity. In grains of 100 nm, whose walls scatter every phonon, it is 2.20 W/(m K), or 67% as much. Of the heat in those grains, tunnelling aside, half is carried below 49 cm⁻¹ and nine tenths below 92, and the lowest three branches carry 17%. With the bulk crystal's tunnelling, the conductivity within such a grain is 2.65 W/(m K) along a, 2.65 along b and 1.31 along c. Tunnelling isn't calculated again for the mean values without four-phonon scattering, with one isotope of each element and in grains, but is held at 0.17 W/(m K).", "By the fitted force constants, the lowest optical mode at Γ is 15 cm⁻¹, moving the atoms mostly perpendicular to c, with 69% of its kinetic energy on Te (19% on Te7 and 16% on Te1), 17% on Mg and 14% on Se; and the lowest mode of the waves that double the cell, at A, is 8 cm⁻¹, moving the atoms mostly perpendicular to c, with 62% of its kinetic energy on Te (18% on Te1 and 14% on Te2), 20% on Se and 18% on Mg. Under 40 cm⁻¹ the fit can be off by tens of cm⁻¹, and can hide a weak instability.", "In its harmonic spectrum, by frozen waves, a mode at Γ or on the zone's boundary is too soft, beside the calculation's noise, to be sure of its frequency or that it's real."]}, "run_times": {"this_property": ["Drawing of randomly displaced supercells: 2 s on 4 vCPUs (AMD EPYC).", "r²SCAN+rVV10 single point, 74 runs: from 27 s (80 atoms, 4 k-points) to 90 s (100 atoms, 6 k-points) on 16 vCPUs (AMD EPYC), summing to 55 min.", "r²SCAN DFPT permittivity and Born charges with their ground state (20 atoms, 36 k-points, further k-points of its own for the field's response): 88 s on 16 vCPUs (AMD EPYC).", "phono3py and FourPhonon, phonon Boltzmann transport with three-phonon scattering and randomly sampled four-phonon processes, after a fit of force constants to given forces (20 atoms, 363 three-phonon q-points): 6.0 min on 16 vCPUs (Intel Xeon).", "Together these used 17 vCPU-hours."]}}